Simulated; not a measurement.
{"formula": "LaSc2Au4Zn", "space_group": "R-3m", "property": "electric field gradients and quadrupole couplings", "method": {"name": "r²SCAN", "program": "dft", "known_error": "These runs use's own PAW data, which differ from the ground state's."}, "notes": ["The gradients are for atoms at rest. Vzz is the tensor's principal value of largest size. A coupling is the size of eQVzz/h, for the isotope's tabulated quadrupole moment Q (Stone, IAEA, INDC(NDS)-0833, 2021). A site's number counts its element's sites in the structure's order.", "Spin–orbit coupling is left out, which can move the gradients at and beside Au. In our tests it moved some heavy elements' by next to nothing, and Bi's in Bi₂Se₃ by over half."], "caution": "Some of these results are doubtful; see the notes after them.", "structure": {"cell": {"a": 4.687, "c": 26.665}, "sites": [["La", "3a", 0, 0, 0], ["Sc", "6c", 0, 0, 0.2305], ["Au", "6c", 0, 0, 0.1225], ["Au", "6c", 0, 0, 0.4002], ["Zn", "3b", 0, 0, 0.5]], "relaxed_in": "r²SCAN", "starting_structure": "a calculated one from the Alexandria database"}, "values": {"sites": {"La": {"Vzz_1e21_V_per_m2": -7.74, "asymmetry": 0.0, "isotope": "139La", "quadrupole_coupling_size_MHz": 38.5, "highest_NQR_line_MHz": 8.26}, "Sc": {"Vzz_1e21_V_per_m2": 4.97, "asymmetry": 0.0, "isotope": "45Sc", "quadrupole_coupling_size_MHz": 26.4, "highest_NQR_line_MHz": 5.66}, "Au1": {"Vzz_1e21_V_per_m2": 3.8, "asymmetry": 0.0, "Vzz_axis": "along c (towards a neighbouring Sc)", "isotope": "197Au", "quadrupole_coupling_size_MHz": 50.2, "highest_NQR_line_MHz": 25.1}, "Au2": {"Vzz_1e21_V_per_m2": -3.71, "asymmetry": 0.0, "Vzz_axis": "along c (towards a neighbouring Zn)", "isotope": "197Au", "quadrupole_coupling_size_MHz": 49.1, "highest_NQR_line_MHz": 24.6}, "Zn": {"Vzz_1e21_V_per_m2": -1.41, "asymmetry": 0.0, "isotope": "67Zn", "quadrupole_coupling_size_MHz": 4.15, "highest_NQR_line_MHz": 1.24}}}, "ground_state": {"method": "r²SCAN", "program": "dft", "energy_above_hull_meV_per_atom": 85, "magnetic_order": "none"}, "notes_on_the_results": {"notes": ["By Löwdin's projections in the DFT code, Au1's d orbitals hold 9.62 electrons, and dxy + dx²−y² − (dxz + dyz)/2 − dz² is −0.01, with z along the axis of Vzz; Au2's d orbitals hold 9.62 electrons, and dxy + dx²−y² − (dxz + dyz)/2 − dz² is −0.03, with z along the axis of Vzz. These counts move charge from anions to cations, so they compare only between sites with like neighbours, and to about 0.03 electron. A positive imbalance makes Vzz more positive, but uneven p orbitals, which aren't counted, often outweigh it.", "The gradient at Au1 and Au2 is less sure than the known error says. Those of linear gold(I) were 11 to 38% too small, and those of square-planar gold(III) up to 1.9 mm/s off, most of all where the measured one is near zero.", "At La, Sc and Zn, a coarser mesh of k-points may change the gradient by up to a quarter, or by 0.04 × 10²¹ V/m² where it is small."]}, "run_times": {"this_property": ["r²SCAN single point with electric field gradients (8 atoms, 2,916 k-points): 67 s on 4 vCPUs (Intel Xeon).", "r²SCAN single point with electric field gradients on a coarser k-mesh as a check (8 atoms, 1,323 k-points): 68 s on 4 vCPUs (Intel Xeon).", "r²SCAN single point (8 atoms, 578 k-points): 38 s on 4 vCPUs (Intel Xeon).", "Together these used 12 vCPU-minutes."]}}